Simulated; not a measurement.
{"formula": "MgZrCl6", "space_group": "P-31c", "property": "refractive index and optical absorption", "method": {"name": "r²SCAN+rVV10 by independent particles, moved to HSE06's gap, without excitons, local fields, phonons or spin–orbit coupling", "program": "dft", "known_error": "In our tests on 54 crystals with direct gaps over 1.2 eV, it missed the refractive index measured below the gap by 3% on average, while Abbe numbers were about a quarter too high, and absorption near the edge was often only half the measured."}, "notes": ["Local fields would lower the index and the absorption most for light polarised perpendicular to its layers. In our tests on four layered semiconductors, that index less the one within the layers was 0.2 to 0.6 too high, so a large birefringence may be half the real one, and a small one many times too small or of the wrong sign.", "The onsets rest on HSE06's gap, which is too narrow in such halides, and leave out excitons, which lower a real edge and so take back part of that error. In our tests on five, that gap lay from 1.5 eV under the measured edge of absorption to 0.3 above it.", "The remaining notes are on the crystal's structure and ground state.", "The gap of a halide in r²SCAN+rVV10 is typically 25 to 35% too narrow, by our tests."], "structure": {"cell": {"a": 6.328, "c": 11.719}, "sites": [["Mg", "2a", 0, 0, 0.25], ["Zr", "2c", "1/3", "2/3", 0.25], ["Cl", "12i", 0.0228, 0.3358, 0.1294]], "relaxed_in": "r²SCAN+rVV10", "starting_structure": "a calculated one, made by putting other elements into a structure from the Materials Project or the Crystallography Open Database and relaxing it with the learned potential PET-OMat"}, "values": {"refractive_index_at_long_wavelengths": 1.84, "electronic_permittivity": 3.4, "refractive_index_at_589_nm": 1.89, "refractive_index_at_589_nm_by_polarisation": {"across c": 1.9, "along c": 1.87}, "birefringence_at_long_wavelengths": 0.023, "birefringence_at_589_nm": 0.025, "abbe_number": 26, "onset_of_direct_absorption_at_1_per_μm_eV": 4.89, "onset_above_band_gap_eV": 0.03, "onset_of_direct_absorption_at_10_per_μm_eV": 5.02, "direct_absorption_at_589_nm_per_μm": 0, "efficiency_of_an_ideal_solar_cell_0.5_μm_thick_by_direct_absorption_percent": 0.0}, "ground_state": {"method": "r²SCAN+rVV10", "program": "dft", "energy_above_hull_meV_per_atom": 0, "magnetic_order": "none"}, "notes_on_the_results": {"notes": ["Every transition is moved up by 0.89 eV, which makes the least direct gap 4.88 eV, as in HSE06. The band gap in HSE06 is 4.86 eV, and without phonons nothing is absorbed between the two.", "The transition across r²SCAN+rVV10's least direct gap, at Γ, is weak: its Kane energy 2|p|²/m is 0.49 eV, as a mean over polarisations (0.00 across c and 1.5 along c). The first transition at that point whose mean Kane energy is 1 eV or more lies 0.35 eV higher.", "Some polarisation reaches 1 per μm at 4.88 eV, and at 4.98 eV all of them do, a spread of 0.11 eV. By axis, it is first reached at 4.98 eV across c and 4.88 eV along c.", "Up to 12 eV, the mean ε₂, smoothed by 0.1 eV, has peaks of 5.3 at 5.5 eV, 4.3 at 7.8 eV and 3.7 at 8.2 eV."]}, "run_times": {"this_property": ["HSE06 single point with band energies (16 atoms, 18 k-points, bands at 5 k-points): 16 s on 16 vCPUs (AMD EPYC).", "r²SCAN+rVV10 single point with independent-particle optics (16 atoms, 48 k-points, 148 bands, k·p interpolation between the k-points): 63 s on 4 vCPUs (AMD EPYC).", "r²SCAN+rVV10 single point with independent-particle optics (16 atoms, 48 k-points, 1 k-point for the optics, 47 empty bands): 27 s on 4 vCPUs (AMD EPYC).", "Together these used 10 vCPU-minutes."]}}